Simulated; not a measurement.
{"formula": "Zr6PdSn2", "space_group": "P-62m", "property": "plasma frequency and Fermi velocity", "method": {"name": "r²SCAN", "program": "The DFT code and BoltzTraP2 26.3.1", "known_error": "In our tests on 28 metals, its plasma frequencies missed the measured ones by 13% in the median and were mostly too high, most of all in the magnets Fe and FeSn, at 1.7 and 2.6 times the measured."}, "notes": ["BoltzTraP2 interpolated the bands from 100 irreducible k-points. The sums over the Fermi surface are at 300 K, without spin–orbit coupling. The plasma frequency is Drude's, unscreened. All electrons are taken to have one mean free path λ, which isn't calculated. Correlations that make electrons heavier are left out."], "values": {"plasma_frequency_eV": 3.65, "rms_fermi_velocity_1e5_m_per_s": 3.87, "resistivity_times_mean_free_path_1e-16_ohm_m2": 14.6, "lowest_plasma_frequency_eV": 2.09, "highest_plasma_frequency_eV": 5.59, "resistivity_times_mean_free_path_along_best_axis_1e-16_ohm_m2": 6.45, "resistivity_times_mean_free_path_along_worst_axis_1e-16_ohm_m2": 39.4}, "structure": {"cell": {"a": 8.016, "c": 3.575}, "sites": [["Zr", "3f", 0.402, 0, 0], ["Zr", "3g", 0.7455, 0, 0.5], ["Pd", "1a", 0, 0, 0], ["Sn", "2d", "1/3", "2/3", 0.5]], "relaxed_in": "r²SCAN", "starting_structure": "a calculated one from the Open Quantum Materials Database"}, "ground_state": {"method": "r²SCAN", "program": "dft", "energy_above_hull_meV_per_atom": 16, "magnetic_order": "none"}, "notes_on_the_results": {"notes": ["The plasma frequency is 2.09 eV in the ab plane and 5.59 along c, with a root mean square of 3.65. On their own k-mesh, these sums have 0.75 states per eV and atom at the Fermi level.", "The resistivity times λ is 39.4 × 10⁻¹⁶ Ω m² in the ab plane and 6.45 along c, with a harmonic mean of 14.6."]}, "run_times": {"this_property": ["r²SCAN single point with band energies, 2 runs (9 atoms, 275 k-points): 24 s (bands at 49 k-points) and 32 s (bands at 100 k-points) on 4 vCPUs (AMD EPYC).", "r²SCAN single point with band energies (9 atoms, 275 k-points, bands at 320 k-points): 22 s on 16 vCPUs (AMD EPYC).", "BoltzTraP2, band interpolation and Boltzmann transport, 2 runs (9 atoms, 10 bands): 3 s (49 irreducible k-points) and 3 s (100 irreducible k-points) on 4 vCPUs (Intel Xeon).", "Together these used 10 vCPU-minutes."]}}